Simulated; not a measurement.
{"formula": "CdH10C8O12", "space_group": "P-1", "property": "one free layer's structure and bands, and the energy to peel it off the crystal", "method": {"name": "r²SCAN+rVV10, with HSE06 for the gap that is marked so", "program": "dft", "known_error": "In our tests its exfoliation energies lay within the wide scatter of measurements for three crystals and 35% under the one measurement for a fourth, the gaps of 11 monolayers were on average a fifth narrower than tunnelling spectra give on a substrate (which itself narrows them), and the ionisation energies of three dichalcogenides were within 0.15 eV of the usual values on a substrate, so that with the narrow gaps their affinities came out 0.4 to 0.6 eV too large, while wide-gap BN's ionisation energy was 1.5 eV too small. Those tests were all without HSE06."}, "notes": ["Energies are for each Å² that the layer has in the crystal.", "The layers touch through hydrogen atoms and may be held by hydrogen bonds, which hold none of the crystals in our tests.", "Here k is in the reciprocal vectors of the layer's cell.", "The layer's values leave out spin–orbit coupling.", "The shortest contact between the crystal's layers is H–O.", "The layer was relaxed with about 14 Å of vacuum between its images, keeping its symmetry, and wasn't tested for distortions or unstable vibrations.", "The space group and the ground state are the bulk crystal's, as are the sizes of the errors in the later notes, though their warnings about the method hold for the layer too.", "The remaining notes are on the crystal's structure and ground state.", "The gap in r²SCAN+rVV10 is typically 20 to 30% too narrow, by our tests."], "caution": "Some of these results are doubtful; see the notes after them.", "structure": {"free_layer": {"layer_group_in_its_standard_setting": "p-1", "cell": {"a": 8.723, "b": 10.561, "gamma": 86.85}, "columns": ["element", "x", "y", "height_Å"], "atoms": [["Cd", 0.0, 0.0, 0.0], ["H", 0.8007, 0.0357, -2.378], ["H", 0.7286, 0.9429, -1.375], ["H", 0.1511, 0.2289, -0.555], ["H", 0.9825, 0.2732, -0.139], ["H", 0.5, 0.0, 0.0], ["H", 0.5, 0.5, 0.0], ["H", 0.0175, 0.7268, 0.139], ["H", 0.8489, 0.7711, 0.555], ["H", 0.2714, 0.0571, 1.375], ["H", 0.1993, 0.9643, 2.378], ["C", 0.2947, 0.8408, -0.816], ["C", 0.4572, 0.8241, -0.555], ["C", 0.2788, 0.7024, -0.548], ["C", 0.4494, 0.6901, -0.383], ["C", 0.5506, 0.3099, 0.383], ["C", 0.7211, 0.2976, 0.548], ["C", 0.5428, 0.1759, 0.555], ["C", 0.7053, 0.1592, 0.816], ["O", 0.8256, 0.9694, -1.743], ["O", 0.2081, 0.9338, -1.118], ["O", 0.0462, 0.2049, -0.583], ["O", 0.1717, 0.6336, -0.413], ["O", 0.5635, 0.9031, -0.403], ["O", 0.5497, 0.603, -0.131], ["O", 0.4503, 0.397, 0.131], ["O", 0.4365, 0.0969, 0.403], ["O", 0.8283, 0.3664, 0.413], ["O", 0.9538, 0.7951, 0.583], ["O", 0.7919, 0.0662, 1.118], ["O", 0.1744, 0.0306, 1.743]], "relaxed_in": "r²SCAN+rVV10"}, "bulk_crystal": {"cell": {"a": 5.068, "b": 7.421, "c": 8.93, "alpha": 65.31, "beta": 77.41, "gamma": 75.08}, "sites": [["Cd", "1a", 0, 0, 0], ["H", "1b", 0, 0, 0.5], ["H", "1g", 0, 0.5, 0.5], ["H", "2i", 0.0888, 0.3935, 0.8634], ["H", "2i", 0.1863, 0.3035, 0.0394], ["H", "2i", 0.2453, 0.8157, 0.2889], ["H", "2i", 0.4709, 0.7629, 0.1517], ["C", "2i", 0.3211, 0.3138, 0.2885], ["C", "2i", 0.3662, 0.3311, 0.4389], ["C", "2i", 0.3688, 0.8002, 0.5623], ["C", "2i", 0.4095, 0.8242, 0.709], ["O", "2i", 0.1342, 0.3759, 0.1996], ["O", "2i", 0.1994, 0.2734, 0.9392], ["O", "2i", 0.1818, 0.8765, 0.4659], ["O", "2i", 0.228, 0.4145, 0.5365], ["O", "2i", 0.2723, 0.7822, 0.191], ["O", "2i", 0.2849, 0.9287, 0.7892]], "relaxed_in": "r²SCAN+rVV10", "starting_structure": "a measured one from the Crystallography Open Database"}}, "values": {"exfoliation_energy_meV_per_Å2": null, "exfoliation_energy_without_relaxing_the_layer_meV_per_Å2": 40.1, "layer_band_gap_eV": null, "layer_spacing_in_the_crystal_Å": 3.01, "shortest_contact_between_layers_Å": 1.68}, "ground_state": {"method": "r²SCAN+rVV10", "program": "dft", "energy_above_hull_meV_per_atom": 201, "magnetic_order": "none"}, "notes_on_the_results": {"notes": ["The state of the free layer is in doubt, since its cell was still changing at our limit on its steps. So the relaxed layer's figures are unreliable, and none is given as a value. Its structure is given as its runs left it.", "The layer changes its shape when it's freed, with atoms moving by up to 1.8 Å.", "Where the edges lie is less sure than the gap, since other valleys may come close.", "In HSE06, by the DFT code, at the same positions and without spin–orbit coupling, the layer's gap is 4.55 eV, direct or nearly so. The crystal's gap in HSE06 is 4.10 eV."]}, "run_times": {"this_property": ["r²SCAN+rVV10 single point, 15 runs (31 atoms): from 6 s to 14 s (both of those: 81 k-points) on 16 vCPUs (AMD EPYC), summing to 2.6 min.", "r²SCAN+rVV10 relaxation in a fixed cell, 14 runs (31 atoms): from 23 s (9 k-points, cell with vacuum, 8 steps) to 47 s (9 k-points, cell with vacuum, 16 steps) on 16 vCPUs (AMD EPYC), summing to 7.5 min.", "r²SCAN+rVV10 single point with band energies, 2 runs (31 atoms, 9 k-points, cell with vacuum): 19 s (bands at 16 k-points) and 26 s (bands at 37 k-points) on 16 vCPUs (AMD EPYC).", "HSE06 single point with band energies (31 atoms, 4 k-points, bands at 1 k-point, cell with vacuum): 20 s on 32 vCPUs (AMD EPYC).", "HSE06 single point with band energies (31 atoms, 24 k-points, bands at 2 k-points): 19 s on 16 vCPUs (AMD EPYC).", "Together these used 3.2 vCPU-hours."]}}